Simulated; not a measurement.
{"formula": "La2MnPt6B", "space_group": "R-3m", "property": "Bader charges", "method": {"name": "r²SCAN, with Bader's analysis of the density", "program": "our DFT code", "known_error": "In our tests on over 100 crystals, our DFT code's and VASP's mean charges of an element differed by 0.01 e in the median, and by about 0.3 e at most, in perchlorates, where our DFT code's match a calculation with all the electrons."}, "notes": ["A Bader charge is not an oxidation state: in a salt it's usually smaller, and in an alloy it also counts how the atoms share the space.", "Our own script averages the atoms' charges, and gives any maximum of the density on a bond between two like atoms of a non-metal or metalloid to those atoms.", "Electrons between the atoms, as in an electride, count as an atom's unless the density has a maximum there.", "The values leave out spin–orbit coupling.", "The remaining notes are on the crystal's structure and ground state.", "r²SCAN can give a metal moments that are too large, or that the real one lacks, and can choose the wrong order."], "values": {"mean_charges_e": {"La": 1.69, "Mn": 0.82, "Pt": -0.75, "B": 0.33}, "mean_basin_volumes_Å3": {"La": 20.4, "Mn": 11.8, "Pt": 21.4, "B": 5.4}}, "structure": {"cell": {"a": 5.735, "c": 19.645}, "sites": [["La", "6c", 0, 0, 0.2836], ["Mn", "3a", 0, 0, 0], ["Pt", "18h", 0.1601, 0.8399, 0.1044], ["B", "3b", 0, 0, 0.5]], "relaxed_in": "r²SCAN", "starting_structure": "a calculated one from the Alexandria database"}, "ground_state": {"method": "r²SCAN", "program": "our DFT code", "energy_above_hull_meV_per_atom": 70, "magnetic_order": "antiferromagnetic"}, "run_times": {"this_property": ["Our DFT code, r²SCAN single point with Bader charges (20 atoms, 338 k-points, spin-polarised): 76 s on 16 vCPUs (AMD EPYC)."]}}